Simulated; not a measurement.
{"formula": "Na2PbReCl8", "space_group": "P2/m", "property": "refractive index and optical absorption", "method": {"name": "r²SCAN+rVV10 by independent particles, moved to HSE06's gap, without excitons, local fields, phonons or spin–orbit coupling", "program": "dft", "known_error": "We have no test on magnets, and in our tests on 54 other crystals with direct gaps over 1.2 eV, it missed the refractive index measured below the gap by 3% on average."}, "notes": ["In a magnet one shift for all transitions is crude, and those within an ion's own shell, which colour many such crystals, are missing. With Pb, spin–orbit coupling could lower the edge by anything from almost nothing to about 1.2 eV, and no value from this spectrum is corrected for that. If p, d or f levels of Pb and Re form a band edge, spin–orbit coupling mixes them, which can brighten a weak or forbidden transition, though not one that parity forbids, and can shrink the spread between polarisations.", "Spin–orbit coupling, which is left out, may change the gap and this spectrum.", "The onsets share the error of HSE06's gap. In our one test on a magnet of a 4d or 5d metal HSE06's gap was about 2 eV wider than the measured one, and in 44 magnetic insulators of 3d metals it missed by 0.7 eV on average.", "The remaining notes are on the crystal's structure and ground state.", "Without a U, the gap in r²SCAN+rVV10 of a compound with moments on an open d shell can be several times too narrow.", "With spin–orbit coupling a gap in r²SCAN+rVV10 is usually too narrow, so it needn't be nearer the real one than the gap without.", "The magnetic orders were compared without spin–orbit coupling, which is strong on Re, and can change which is lowest.", "r²SCAN+rVV10 can choose the wrong magnetic order, or give one to a crystal that really has none."], "values": {"refractive_index_at_long_wavelengths": 1.94, "electronic_permittivity": 3.75, "refractive_index_at_589_nm": 2.08, "refractive_index_at_589_nm_by_polarisation": {"at 39° from a": 1.92, "at 40° from c": 2.04, "along b": 2.27}, "birefringence_at_long_wavelengths": 0.161, "birefringence_at_589_nm": 0.356, "abbe_number": null, "onset_of_direct_absorption_at_1_per_μm_eV": 2.37, "onset_above_band_gap_eV": 0.04, "onset_of_direct_absorption_at_10_per_μm_eV": 2.66, "direct_absorption_at_589_nm_per_μm": 0, "efficiency_of_an_ideal_solar_cell_0.5_μm_thick_by_direct_absorption_percent": 14.0}, "structure": {"cell": {"a": 6.092, "b": 8.226, "c": 6.293, "beta": 91.12}, "sites": [["Na", "2i", 0, 0.2534, 0], ["Pb", "1g", 0.5, 0, 0.5], ["Re", "1h", 0.5, 0.5, 0.5], ["Cl", "2m", 0.2326, 0, 0.1444], ["Cl", "2n", 0.2758, 0.5, 0.1889], ["Cl", "4o", 0.2737, 0.2963, 0.6463]], "relaxed_in": "r²SCAN+rVV10", "starting_structure": "a calculated one from the Alexandria database"}, "ground_state": {"method": "r²SCAN+rVV10", "program": "dft", "energy_above_hull_meV_per_atom": 79, "magnetic_order": "antiferromagnetic"}, "notes_on_the_results": {"notes": ["Every transition is moved up by 0.78 eV, which makes the least direct gap 2.37 eV, as in HSE06. The band gap in HSE06 is 2.33 eV, and without phonons nothing is absorbed between the two.", "The transition across r²SCAN+rVV10's least direct gap is weak: its Kane energy 2|p|²/m is 0.30 eV, as a mean over polarisations. The first transition at that point whose mean Kane energy is 1 eV or more lies 2.62 eV higher.", "Some polarisation reaches 1 per μm at 2.37 eV, and at 2.65 eV all of them do, a spread of 0.27 eV. The first polarisation lies along b and the last along c, 90° apart.", "Up to 9 eV, the mean ε₂, smoothed by 0.1 eV, has peaks of 1.5 at 2.7 eV, 2.6 at 4.8 eV, 3.7 at 6.3 eV and 4.7 at 7.6 eV.", "The mean index rises by 0.0953 from 656 to 486 nm, for an Abbe number of 11.4, which doesn't count, since the crystal absorbs at or near those wavelengths.", "Sunlight (AM1.5G) offers 8.4 mA/cm² above the band gap of 2.33 eV, of which a film 500 nm thick on a mirror, with no reflection at its front, absorbs 7.5. With only the radiative loss of a perfect absorber with that gap, a film's efficiency would be 14.0%."]}, "run_times": {"this_property": ["HSE06 single point with band energies (24 atoms, 16 k-points, bands at 2 k-points, spin-polarised): 76 s on 32 vCPUs (Intel Xeon).", "r²SCAN+rVV10 single point with independent-particle optics (24 atoms, 75 k-points, 227 bands, k·p interpolation between the k-points, spin-polarised): 2.3 min on 16 vCPUs (Intel Xeon).", "r²SCAN+rVV10 single point with independent-particle optics (24 atoms, 75 k-points, 1 k-point for the optics, 53 empty bands, spin-polarised): 2.2 min on 16 vCPUs (Intel Xeon).", "Together these used 1.9 vCPU-hours."]}}